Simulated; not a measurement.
{"formula": "BaSc2Sb2O", "space_group": "P4/mmm", "property": "Mössbauer parameters", "of": {"nucleus": "121Sb"}, "method": {"name": "r²SCAN+rVV10", "program": "dft", "known_error": "In our tests its isomer shifts missed 16 measured ones by 0.5 mm/s on average, and its quadrupole couplings missed 83 measured ones of various elements, three of them Sb's, by 10% in the median."}, "notes": ["The parameters are for atoms at rest. Velocities are for the γ ray of 37.13 keV. The coupling is eQVzz, for the ground level's tabulated quadrupole moment Q of −543 mb (Stone, IAEA, INDC(NDS)-0833, 2021).", "The isomer shift is against InSb, from the density at the nucleus by a straight line that is fitted to the measured shifts of 16 sites. In our tests that line put InSb itself at +0.47 mm/s, and not at zero. How well it ranks similar crystals hasn't been tested.", "Spin–orbit coupling is left out, which can move the gradients at and beside Sb. In our tests it moved some heavy elements' by next to nothing, and Bi's in Bi₂Se₃ by over half."], "values": {"sites": {"Sb": {"isomer_shift_mm_per_s": 0.99, "quadrupole_coupling_mm_per_s": -2.88, "Vzz_1e21_V_per_m2": 6.56, "asymmetry": 0, "Vzz_axis": "along c"}}}, "structure": {"cell": {"a": 4.361, "c": 7.816}, "sites": [["Ba", "1a", 0, 0, 0], ["Sc", "2e", 0, 0.5, 0.5], ["Sb", "2h", 0.5, 0.5, 0.2415], ["O", "1b", 0, 0, 0.5]], "relaxed_in": "r²SCAN+rVV10", "starting_structure": "a calculated one from the Alexandria database"}, "ground_state": {"method": "r²SCAN+rVV10", "program": "dft", "energy_above_hull_meV_per_atom": 20, "magnetic_order": "none"}, "notes_on_the_results": {"notes": ["By Löwdin's projections, Sb's valence shell holds 1.57 s and 3.98 p electrons, of which the p orbital along the axis of Vzz holds 1.26 electrons, and the two across it 1.36 each on average. These counts move charge from anions to cations, so they compare only between sites with like neighbours, and to about 0.03 electron. In our tests an imbalance of under 0.2 electron followed the gradient poorly. In a few test crystals an s electron was worth about −19 mm/s of shift, and a p electron +1."]}, "run_times": {"this_property": ["r²SCAN+rVV10 single point with electric field gradients (6 atoms, 2,700 k-points): 11 s on 16 vCPUs (AMD EPYC).", "r²SCAN+rVV10 single point with electric field gradients (6 atoms, 1,280 k-points): 22 s on 4 vCPUs (AMD EPYC).", "r²SCAN+rVV10 single point (6 atoms, 576 k-points): 19 s on 4 vCPUs (AMD EPYC).", "Together these used 5.7 vCPU-minutes."]}}